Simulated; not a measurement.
{"formula": "Fe2NiAuN", "space_group": "P4/mmm", "property": "altermagnetism and spin splitting", "method": {"name": "r²SCAN", "program": "dft", "known_error": "Its classing of a given order agreed with a second analysis for all 137 antiferromagnets in our tests, so it is as sure as the calculated order and structure."}, "notes": ["In the calculated order, spins are opposed in half of the Fe–Fe pairs at 2.75 Å and in all at 3.86 Å. The real crystal's pattern can be another.", "The values leave out spin–orbit coupling.", "The remaining notes are on the crystal's structure and ground state.", "r²SCAN can give a metal moments that are too large, or that the real one lacks, and can choose the wrong order."], "caution": "The crystal's structure or ground state is in some doubt; see the notes after the results.", "values": {"is_altermagnet": false, "largest_spin_moment_within_a_sphere_μB": 2.72, "best_other_order_less_best_altermagnet_meV_per_magnetic_atom": -100}, "structure": {"cell": {"a": 3.892, "c": 3.858}, "sites": [["Fe", "2e", 0, 0.5, 0.5], ["Ni", "1a", 0, 0, 0], ["Au", "1c", 0.5, 0.5, 0], ["N", "1b", 0, 0, 0.5]], "relaxed_in": "r²SCAN", "starting_structure": "a calculated one from the Alexandria database"}, "ground_state": {"method": "r²SCAN", "program": "dft", "energy_above_hull_meV_per_atom": 5, "magnetic_order": "antiferromagnetic"}, "notes_on_the_results": {"notes": ["It isn't an altermagnet, since a translation takes one spin's atoms to the other's, which makes the two spins' bands the same at every k-point. Of the orders that were searched, the best altermagnet lies 100 meV per Fe higher. That compares the best order of each sort on the structure and k-points of the search's rougher runs, and so leaves out what each gains by relaxing.", "The remaining notes are on the crystal's structure and ground state.", "In its magnetic order, a distortion strains the crystal by up to 2.7%, which is averaged out in the structure that is given."]}}